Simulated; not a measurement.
{"formula": "Zr3Fe3GaGe2", "space_group": "P-62m", "property": "electric field gradients and quadrupole couplings", "method": {"name": "r²SCAN", "program": "dft", "known_error": "In our tests on 74 crystals, none a known magnet or with a U, 83 quadrupole couplings lay typically 10% from the measured ones, but small ones can be far off, and in four salts with nearly degenerate d orbitals Fe's Mössbauer splittings were mostly 1.6 to 3 times too large."}, "notes": ["The gradients are for atoms at rest. Vzz is the tensor's principal value of largest size. A coupling is the size of eQVzz/h, for the isotope's tabulated quadrupole moment Q (Stone, IAEA, INDC(NDS)-0833, 2021).", "The remaining notes are on the crystal's structure and ground state.", "r²SCAN puts the magnetic metals Cr, Fe and Co too low in energy beside many of their compounds, so one that has been made can seem unstable, most of all where that element is among its competing phases.", "A non-collinear magnetic order, of which none was calculated, may be lower.", "r²SCAN can give a metal moments that are too large, or that the real one lacks, and can choose the wrong order."], "caution": "Some of these results are doubtful; see the notes after them.", "values": {"sites": {"Zr": {"Vzz_1e21_V_per_m2": 0.97, "asymmetry": 0.05, "isotope": "91Zr", "quadrupole_coupling_size_MHz": 4.11, "highest_NQR_line_MHz": 1.23}, "Fe": {"Vzz_1e21_V_per_m2": -2.8, "asymmetry": 0.88}, "Ga": {"Vzz_1e21_V_per_m2": 0.35, "asymmetry": 0.87, "Vzz_axis": "at right angles to c (towards a neighbouring Zr)", "isotope": "69Ga", "quadrupole_coupling_size_MHz": 1.45, "highest_NQR_line_MHz": 0.81}, "Ge": {"Vzz_1e21_V_per_m2": -1.99, "asymmetry": 0.82, "isotope": "73Ge", "quadrupole_coupling_size_MHz": 9.44, "highest_NQR_line_MHz": 1.48}}}, "structure": {"cell": {"a": 6.752, "c": 3.732}, "sites": [["Zr", "3f", 0.4112, 0, 0], ["Fe", "3g", 0.7544, 0, 0.5], ["Ga", "1a", 0, 0, 0], ["Ge", "2d", "1/3", "2/3", 0.5]], "relaxed_in": "r²SCAN", "starting_structure": "a calculated one, made by putting other elements into a structure from the Materials Project or the Crystallography Open Database and relaxing it with the learned potential PET-OMat"}, "ground_state": {"method": "r²SCAN", "program": "dft", "energy_above_hull_meV_per_atom": 51, "magnetic_order": "antiferromagnetic"}, "notes_on_the_results": {"notes": ["By Löwdin's projections, Ga's p orbital along the axis of Vzz holds 1.00 electrons, and the two across it 0.97 each on average. These counts move charge from anions to cations, so they compare only between sites with like neighbours, and to about 0.03 electron. In our tests an imbalance of under 0.2 electron followed the gradient poorly.", "At Zr, Fe and Ge, a coarser mesh of k-points may change the gradient by up to a quarter, or by 0.04 × 10²¹ V/m² where it is small.", "The gradients are those of the magnetic state, whose order, uneven filling of the orbitals or slight distortion can give a site a gradient or an asymmetry that the structure's symmetry forbids. Where it makes a site's atoms differ, the largest is given. Vzz runs from −0.52 to +0.97 at Zr and from −2.80 to +1.10 at Fe. An NQR line leaves out the hyperfine field of that order, which would split it.", "Where the asymmetry is near 1, Vzz's sign and axis say little.", "The remaining notes are on the crystal's structure and ground state.", "In its magnetic order, a distortion shifts atoms by up to 0.04 Å, which is averaged out in the structure that is given."]}, "run_times": {"this_property": ["r²SCAN single point with electric field gradients, 2 runs (18 atoms, spin-polarised): 77 s (300 k-points) and 1.8 min (616 k-points) on 16 vCPUs (AMD EPYC).", "r²SCAN single point (18 atoms, 416 k-points, spin-polarised): 1.8 min on 16 vCPUs (AMD EPYC).", "Together these used 78 vCPU-minutes."]}}